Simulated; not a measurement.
{"formula": "CuC2N3", "space_group": "Cmcm", "property": "point defect", "of": {"defect": "Zn on Cu's site"}, "method": {"name": "HSE06 supercell at one k-point, with the atoms held where r²SCAN+rVV10 left them after a search in PBEsol, and corrected for its size", "program": "VASP 6.6.1, with our DFT code for the band gap and the permittivities, and pydefect 0.10.1 for the correction", "known_error": "Twenty donors' levels were 0.13 eV from measured ones on average, but the eight deeper than 0.1 eV were 0.3 off and the worst 1.2."}, "notes": ["Charges from +1 to −1 were calculated, in a supercell of 108 atoms whose images lie 10.1 Å apart. There, at one mean-value k-point, away from Γ, VASP relaxed eight defect structures with PBEsol, and then, with r²SCAN+rVV10, the best at each charge that the defect held. A relaxation stops, often at its first step in the second functional, once it is predicted to gain under 4 meV more in the first or 8 meV in the second, and that gain is counted. One that runs out of steps may have up to 50 meV left. The size correction (after Kumagai and Oba) uses a static permittivity of 4.1 to 8.4 by axis.", "Only the nearest neighbours are listed, so longer bonds may be left out.", "The remaining notes are on the crystal's structure and ground state.", "The gap in r²SCAN+rVV10 is typically 20 to 30% too narrow, by our tests."], "caution": "Some of these results are doubtful; see the notes after them.", "structure": {"cell": {"a": 3.37, "b": 5.791, "c": 15.611}, "sites": [["Cu", "4a", 0, 0, 0], ["C", "8f", 0, 0.1842, 0.1767], ["N", "4c", 0, 0.2846, 0.25], ["N", "8f", 0, 0.1197, 0.1059]], "relaxed_in": "r²SCAN+rVV10", "starting_structure": "a calculated one from the Materials Cloud three-dimensional crystals database, as copied in the data set Massive Atomic Diversity"}, "values": {"host_band_gap_eV": 3.4, "stable_charges": [1, 0, -1], "transition_levels": [{"charges": "+1/0", "above_valence_band_eV": 2.66, "below_conduction_band_eV": 0.74}, {"charges": "0/-1", "above_valence_band_eV": 3.01, "below_conduction_band_eV": 0.4}]}, "ground_state": {"method": "r²SCAN+rVV10", "program": "our DFT code", "energy_above_hull_meV_per_atom": 346, "magnetic_order": "none"}, "notes_on_the_results": {"notes": ["VASP then ran HSE06 on three of the defect's structures and on the perfect cell, with the atoms held. Those are the states that were stable in r²SCAN or might become so, and the hybrid hasn't tested any other charge. The valence-band top is the perfect cell's highest level, moved by r²SCAN's step from its k-point to the true top, and the gap of 3.4 eV is HSE06's by our DFT code.", "As the Fermi level rises through the gap, the defect's charge goes from +1 to 0, then −1. (+1/0) lies 2.66 eV above the valence-band top and 0.74 eV below the conduction-band bottom. (0/−1) lies 3.01 eV above the valence-band top and 0.40 eV below the conduction-band bottom.", "Counting from the valence-band top, the study from r²SCAN+rVV10's energies, in the same gap, has (+1/0) at 2.44 eV; (0/−1) at 2.80 eV.", "At a charge of +1, it has 4 N at 1.89 to 2.18 Å, where Cu had 2 N at 1.79 Å, and lies 1.1 Å off the site. At a charge of 0, with one unpaired electron and 53% of the atoms' spin on one Zn and one Cu, it has 2 N at 1.97 Å, where Cu had 2 N at 1.79 Å, and lies 0.8 Å off the site. At a charge of −1, it has 2 N at 2.06 Å and 1 Cu at 2.37 Å, where Cu had 2 N at 1.79 Å, and lies 0.7 Å off the site.", "HSE06 often makes so wide a gap too narrow, by a few tenths of an eV or, in the widest, by over 2 eV, so levels may lie further from one edge or both than is given, and one just inside the true gap may be missed."]}, "run_times": {"this_property": ["Our DFT code, r²SCAN single point, 2 runs (12 atoms): 7 s (288 k-points) and 9 s (60 k-points) on 4 vCPUs.", "Our DFT code, r²SCAN single point with band energies, 3 runs (12 atoms): from 5 s (60 k-points, bands at 12 k-points) to 13 s (60 k-points, bands at 106 k-points) on 4 vCPUs (Intel Xeon 6975P-C), summing to 28 s.", "Our DFT code, HSE06 single point with band energies (12 atoms, 60 k-points, bands at 2 k-points): 10 min on 16 vCPUs (AMD EPYC).", "Our DFT code, r²SCAN DFPT Γ-point phonons, permittivity and Born charges with their ground state (12 atoms, 128 k-points, further k-points of its own for the field's response): 2.3 min on 4 vCPUs (Intel Xeon Platinum 8488C).", "pydefect, finite-size charge corrections, 9 runs: 2 to 4 s each on 4 vCPUs, summing to 25 s.", "Its runs, timed or not, include those on the perfect crystal, and the semilocal search for the defect's structures."]}}